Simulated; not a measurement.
{"formula": "BiSb3Te6", "space_group": "R3m", "property": "Seebeck coefficient against doping and temperature", "of": {"carriers": "holes"}, "method": {"name": "Boltzmann equation at a constant relaxation time, on HSE06's bands with spin–orbit coupling, as our own script fitted them to its levels and r²SCAN's", "program": "The DFT code and BoltzTraP2 26.3.1", "known_error": "In our tests on five undoped semimetals at 300 K, it had the wrong sign in two, and missed the measured coefficients by 8 to 79 μV/K, while it gave another, Fe₂VAl, a false gap of about 1 eV. In later tests with the DFT code on ScAs and WSi₂, whose bands overlap by over 1 eV, it had the right signs, and missed their small coefficients by up to 7 μV/K. In our tests on 16 doped crystals with gaps under 1 eV in r²SCAN, it missed 66 measured coefficients by 20 μV/K in the median, and nine in ten by under 70. Our checks add no k-points between the lines that a note describes, so a value can occasionally be off by several times what they show, above all where many bands cross near an edge, as in a supercell."}, "notes": ["Each mass is that of one parabolic band with as many holes and the same conductivity or Seebeck coefficient. Those are of the holes alone, and count the undoped crystal's own among them.", "The values without an axis are for grains of all orientations side by side.", "While one sign of carrier conducts, the coefficient depends on how the relaxation time changes with energy, and not on its length. The second set of values has scattering in proportion to the density of states, which in doped crystals missed measurements by more, nearly always falling short, and sometimes had the wrong sign.", "The highest power factor is sought among the dopings of 10¹⁷ to 10²¹ per cm³ that give the coefficient the carriers' own sign, and leave the Fermi level within 0.5 eV of the gap.", "Doping only moves the Fermi level in the static crystal's bands, which is crude at 10²¹ per cm³. Phonon drag and polarons are left out, and whether the crystal can be so doped or so heated isn't calculated.", "The remaining notes are on the crystal's structure and ground state.", "The ground state's two gaps alone don't show whether spin–orbit coupling has inverted the bands.", "Without spin–orbit coupling, the gap in r²SCAN+rVV10 of a compound of Pb, Bi or Po can be far wider than the real one, as it is in PbTe and Bi₂Te₃.", "With spin–orbit coupling a gap in r²SCAN+rVV10 is usually too narrow, unless the bands are inverted, so it needn't be nearer the real one than the gap without."], "caution": "Some of these results are doubtful; see the notes after them.", "structure": {"cell": {"a": 4.31, "c": 62.267}, "sites": [["Bi", "3a", 0, 0, 0], ["Sb", "3a", 0, 0, 0.1034], ["Sb", "3a", 0, 0, 0.4999], ["Sb", "3a", 0, 0, 0.6017], ["Te", "3a", 0, 0, 0.1937], ["Te", "3a", 0, 0, 0.2999], ["Te", "3a", 0, 0, 0.4097], ["Te", "3a", 0, 0, 0.6949], ["Te", "3a", 0, 0, 0.8017], ["Te", "3a", 0, 0, 0.9081]], "relaxed_in": "r²SCAN+rVV10", "starting_structure": "a calculated one from the Materials Project"}, "values": {"net_doping_per_cm3": [1e+18, 1e+19, 1e+20, 1e+21], "seebeck_coefficient_microvolt_per_K": {"300 K": [297, 258, 106, 11], "600 K": [99, 201, 168, 42], "900 K": [57, 95, 187, 76]}, "seebeck_coefficient_with_scattering_by_density_of_states_microvolt_per_K": {"300 K": [97, 144, 51, -19], "600 K": [-82, -10, 87, -16], "900 K": [-76, -64, 48, 0]}, "seebeck_coefficient_by_axis_microvolt_per_K": {"a": {"300 K": [278, 254, 102, 13], "600 K": [69, 179, 164, 41], "900 K": [29, 68, 179, 74]}, "c": {"300 K": [398, 271, 119, 6], "600 K": [298, 308, 180, null], "900 K": [241, 254, 218, null]}}, "conductivity_over_relaxation_time_1e18_per_ohm_m_s": {"300 K": [0.28, 1.7, 14, 50], "600 K": [1.7, 2.1, 11, 48], "900 K": [4.0, 4.2, 9.2, 45]}, "conductivity_over_relaxation_time_by_axis_1e18_per_ohm_m_s": {"a": {"300 K": [0.35, 2.1, 16, 59], "600 K": [2.2, 2.6, 13, 56], "900 K": [5.3, 5.4, 11, 53]}, "c": {"300 K": [0.13, 0.93, 8.0, 31], "600 K": [0.66, 1.1, 6.7, 32], "900 K": [1.6, 1.8, 5.7, 31]}}, "undoped_seebeck_coefficient_microvolt_per_K": {"300 K": 128, "600 K": 83, "900 K": 52}, "undoped_seebeck_coefficient_with_scattering_by_density_of_states_microvolt_per_K": {"300 K": null, "600 K": -88, "900 K": -77}, "undoped_seebeck_coefficient_by_axis_microvolt_per_K": {"a": {"300 K": 95, "600 K": 53, "900 K": 25}, "c": {"300 K": 364, "600 K": 292, "900 K": 238}}, "undoped_conductivity_over_relaxation_time_1e18_per_ohm_m_s": {"300 K": 0.2, "600 K": 1.7, "900 K": 4.0}, "undoped_conductivity_over_relaxation_time_by_axis_1e18_per_ohm_m_s": {"a": {"300 K": 0.26, "600 K": 2.2, "900 K": 5.3}, "c": {"300 K": 0.073, "600 K": 0.62, "900 K": 1.5}}, "undoped_carriers_of_each_sign_per_cm3": {"300 K": 6.4e+17, "600 K": 7.1e+18, "900 K": 2.2e+19}, "fermi_level_below_the_valence_band_top_eV": {"300 K": [-0.05, 0.01, 0.1, 0.31], "600 K": [-0.09, -0.06, 0.06, 0.3], "900 K": [-0.12, -0.1, 0.01, 0.28]}, "conductivity_mass_in_electron_masses": {"300 K": [0.16, 0.16, 0.21, 0.57], "600 K": [0.23, 0.23, 0.26, 0.59], "900 K": [0.31, 0.31, 0.34, 0.62]}, "seebeck_mass_in_electron_masses": {"300 K": [0.69, 0.74, 0.83, null], "600 K": [0.79, 0.79, 0.8, 0.7], "900 K": [0.82, 0.82, 0.82, 0.88]}, "highest_power_factor_over_relaxation_time_1e10_W_per_m_K2_s": {"300 K": 17, "600 K": 30, "900 K": 39}, "doping_at_that_power_factor_per_cm3": {"300 K": 5e+19, "600 K": 1e+20, "900 K": 2e+20}, "seebeck_coefficient_at_that_power_factor_microvolt_per_K": {"300 K": 147, "600 K": 162, "900 K": 150}, "gap_of_these_bands_eV": 0.13}, "ground_state": {"method": "r²SCAN+rVV10", "program": "dft", "energy_above_hull_meV_per_atom": 0, "magnetic_order": "none"}, "notes_on_the_results": {"notes": ["The bands are r²SCAN's, corrected by a fit to HSE06's own levels at 34 k-points. Near the edges the fit misses a point that is left out of it by about 6 meV, on average.", "The bands have a gap of 0.13 eV, against a gap of 0.09 eV in r²SCAN with spin–orbit coupling. A narrow gap or an overlap can change much with the method, and these results with it. HSE06 was made self-consistent on a thin k-mesh, which can widen a narrow gap by about 0.05 eV.", "The sums count the calculated bands' states within 1.2 eV of the band edges, with BoltzTraP2's limit on the Fermi function's argument (fd._FD_XMAX) set to 60. For the second set, our script finds the mean squared velocity at each energy in bins of 0.005 meV, on up to eight randomly shifted k-meshes.", "BoltzTraP2 interpolated the bands from 1,419 k-points that symmetry leaves distinct, and misses further points near the edges by about 2 meV. The crystal's lattice planes lie up to 20.8 Å apart, so each k-point near a band edge was put on a line of 16 across the zone, at right angles to those planes. As a check, the sums were repeated with lines of half as many, and with a Fourier series that is smoother from one line to the next, and on a coarser mesh of the interpolated bands, each time with other random shifts. That changes the given tables of Seebeck coefficients and conductivities by 5% or less, with a coefficient's size taken as at least 86 μV/K and at most 500. Any that it changes by over 5%, or doesn't give, is null, as is an axis's coefficient wherever its conductivity is. So is any mass or power factor that rests on one, or itself changes by over 10%, or whose best doping isn't settled.", "The undoped crystal's own electrons and holes change the coefficient by 10 μV/K or more up to 10¹⁸ per cm³ at 300 K, up to 10¹⁹ at 600 K and up to 10²⁰ at 900 K, and the second set's often at heavier doping and lower temperature too. Those values hang on the gap, and on giving electrons and holes the same relaxation time.", "The undoped values hang on the gap, and the coefficient above all on the assumption that electrons and holes have the same relaxation time. At 600 and 900 K the two sets disagree even in its sign, so the bands alone don't settle it."]}, "run_times": {"this_property": ["r²SCAN single point, 2 runs (10 atoms): 10 s (49 k-points) and 19 s (169 k-points) on 4 vCPUs (AMD EPYC).", "r²SCAN single point with band energies, 2 runs (10 atoms, 100 k-points): 12 s (bands at 3 k-points) and 29 s (bands at 48 k-points) on 4 vCPUs (AMD EPYC).", "r²SCAN+SOC single point with band energies, 20 runs (10 atoms, 64 k-points): from 16 s (bands at 4 k-points) to 6.2 min (bands at 89 k-points) on 16 vCPUs, summing to 41 min.", "Gaussian-process model of a hybrid's correction to the bands, 3 runs: 2 to 3 s each on 4 vCPUs (AMD EPYC), summing to 8 s.", "HSE06+SOC single point with band energies, 3 runs (10 atoms, 16 k-points, light settings): from 1.9 min (bands at 9 k-points) to 3.7 min (bands at 12 k-points) on 32 vCPUs (AMD EPYC), summing to 7.9 min.", "BoltzTraP2, band interpolation and Boltzmann transport, 4 runs (10 atoms, 22 bands): from 43 s (715 irreducible k-points) to 96 s (1,419 irreducible k-points) on 4 vCPUs (AMD EPYC), summing to 4.8 min.", "Together these used 15 vCPU-hours."]}}